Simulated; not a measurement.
{"formula": "CoPd5Se", "space_group": "P4/mmm", "property": "magnetic ground state among collinear orders", "method": {"name": "r²SCAN", "program": "dft", "known_error": "On metals of V to Ni other than oxides and halides in our tests, it told rightly whether a magnet has a net moment or is an antiferromagnet in 82 of 96, made strong magnets' net moments 14% too large on average, and gave moments to 13 of 22 that have no magnetic order. Its competing phases and elements may have used any of our builds. Put on one zero, their energies agreed within 0.13 meV per atom in nine of ten, but about one magnetic run in fifty ended in another state."}, "notes": ["The moments are spins alone, and a site's is that within a sphere whose radius is about 0.4 of its atom's shortest bond.", "A label such as Pd1 counts that element's sites, in the structure's order.", "Plain r²SCAN's moments in the antiferromagnetic metals that we tested were about right where the measured ones are large, but 1 to 2 μB too high where those are about 2 μB or less. Plain r²SCAN also gives moments, small or large, to many metals that have no magnetic order."], "caution": "Some of these results are doubtful; see the notes after them.", "structure": {"cell": {"a": 3.947, "c": 7.022}, "sites": [["Co", "1a", 0, 0, 0], ["Pd", "1c", 0.5, 0.5, 0], ["Pd", "4i", 0, 0.5, 0.2687], ["Se", "1d", 0.5, 0.5, 0.5]], "relaxed_in": "r²SCAN", "starting_structure": "a calculated one from the Open Quantum Materials Database"}, "values": {"magnetic_order": "antiferromagnetic", "kind_of_order_is_decided_in_this_method": true, "net_moment_μB_per_formula_unit": 0.0, "site_moments_μB": {"Co": [2.47, -2.47], "Pd1": [0.11, -0.11], "Pd2": [0.11, -0.11]}, "list_of_orders": [{"order": "the ground state's order (spins opposed in none of the Co–Co pairs at 3.95 Å and all at 7.02 Å)", "energy_meV_per_magnetic_atom": -8.2}, {"order": "parallel spins", "energy_meV_per_magnetic_atom": 0}, {"order": "spins opposed in half of the Co–Co pairs at 3.95 Å and all at 7.02 Å", "energy_meV_per_magnetic_atom": 14.2}, {"order": "spins opposed in half of the Co–Co pairs at 3.95 Å and none at 7.02 Å", "energy_meV_per_magnetic_atom": 17.9}, {"order": "spins opposed in all of the Co–Co pairs at 3.95 Å and all at 7.02 Å", "energy_meV_per_magnetic_atom": 23}]}, "ground_state": {"method": "r²SCAN", "program": "dft", "energy_above_hull_meV_per_atom": 15}, "notes_on_the_results": {"notes": ["By their coarse meshes of k-points, the list's energies can be several meV off.", "Spins are parallel out to 5.58 Å, and opposed in all of the Co–Co pairs at 7.02 Å and in none at 7.89 Å. The spins form alternating (001) layers, 7.0 Å apart.", "This is the lowest state found from seven collinear starts. The list's distances and energies, per Co, are from rougher runs with fewer k-points, on the structure relaxed from parallel spins. With the full k-points, and relaxed only where that promised a gain, this state lies 11.4 meV per Co below parallel spins. Relaxing this order promised next to no gain, so its structure is the one to which the parallel start relaxed. The list leaves out further states, from +23 up."]}}